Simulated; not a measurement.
{"formula": "NbSiSe", "space_group": "P4/nmm", "property": "band gap", "method": {"name": "HSE06, without phonons or spin–orbit coupling", "program": "dft", "known_error": "In our tests HSE06 closed several narrow gaps, of up to 0.3 eV, and an optical one of 0.75 eV. A zero can also be false where the real crystal has a lower symmetry."}, "notes": ["The calculation keeps the crystal's symmetry, so it could miss a gap that needs orbitals or charges to order, or atoms to pair."], "structure": {"origin_choice": 2, "cell": {"a": 3.428, "c": 9.422}, "sites": [["Nb", "2c", 0.25, 0.25, 0.2117], ["Si", "2a", 0.75, 0.25, 0], ["Se", "2c", 0.25, 0.25, 0.659]], "relaxed_in": "r²SCAN+rVV10", "starting_structure": "a calculated one from the Alexandria database"}, "values": {"band_gap_eV": 0.0}, "ground_state": {"method": "r²SCAN+rVV10", "program": "dft", "energy_above_hull_meV_per_atom": 29, "band_gap_eV": 0.0, "magnetic_order": "none"}, "run_times": {"this_property": ["HSE06 single point with band energies (6 atoms, 128 k-points, bands at 4 k-points): 13 s on 16 vCPUs (AMD EPYC).", "HSE06 single point (6 atoms, 128 k-points): 10 s on 16 vCPUs (AMD EPYC).", "Together these used 6.1 vCPU-minutes."]}}